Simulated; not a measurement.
{"formula": "As2S3", "space_group": "P2_1/c", "property": "surface energy and band edges", "of": {"face": "(0 1 0)", "termination": "S, with S at 0.19 Å and As at 0.73 Å beneath it as cut"}, "method": {"name": "r²SCAN+rVV10 on a slab, with HSE06 for the band edges that are marked so", "program": "dft", "known_error": "In our tests on ten faces, ionisation energies were on average 0.4 eV off in HSE06 and 0.8 in r²SCAN, and up to 1.1 and 1.7 too low (MgO), and seven faces' affinities 0.3 and 0.4 eV off on average, and up to 0.9 and 1.2; the surface energy is untested."}, "notes": ["Layers, chains or molecules can stay where the learned potential left them, with forces under the limit, so the outer atoms' moves are unsure.", "The cut breaks no bond between nearest neighbours.", "The slab is bare and stoichiometric. A learned potential (PET-OMat) chose its cut and starting positions, from which r²SCAN+rVV10 relaxed it, with its middle held. A reconstruction may have been missed.", "The remaining notes are on the crystal's structure and ground state.", "The gap in r²SCAN+rVV10 is typically 20 to 30% too narrow, by our tests."], "structure": {"cell": {"a": 4.28, "b": 9.634, "c": 12.196, "beta": 110.06}, "sites": [["As", "4e", 0.0988, 0.3074, 0.2342], ["As", "4e", 0.3759, 0.179, 0.0129], ["S", "4e", 0.0572, 0.706, 0.1224], ["S", "4e", 0.1669, 0.1027, 0.1516], ["S", "4e", 0.3868, 0.6222, 0.9006]], "relaxed_in": "r²SCAN+rVV10", "starting_structure": "a measured one from the Crystallography Open Database", "slab": {"atoms": 60, "thickness_A": 28.9, "surface_cell": {"a": 4.28, "b": 11.46, "gamma": 90.5}}}, "values": {"surface_energy_J_per_m2": 0.17, "cleavage_energy_meV_per_A2": 20.7, "ionisation_energy_eV": 5.98, "electron_affinity_eV": 3.91, "ionisation_energy_hse06_eV": 6.33, "electron_affinity_hse06_eV": 3.61, "gap_at_face_eV": 2.08, "tensile_surface_stress_averaged_over_directions_N_per_m": 0.0, "outer_atoms_move_out_from_slab_middle_A": {"S": -0.02}}, "ground_state": {"method": "r²SCAN+rVV10", "program": "dft", "energy_above_hull_meV_per_atom": 0, "magnetic_order": "none"}, "run_times": {"this_property": ["The learned potential PET-OMat, first guess at the structure, which DFT may not use (20 atoms): 12 s on 4 vCPUs (Intel Xeon).", "The learned potential PET-OMat, screening and relaxations of candidate slabs (at most 128 atoms, 13 faces): 9.8 min on 16 vCPUs (AMD EPYC).", "r²SCAN+rVV10 relaxation in a fixed cell, 2 runs (8 k-points, cell with vacuum): 2.2 min (60 atoms, 3 steps) and 3.8 min (40 atoms, 6 steps) on 16 vCPUs.", "r²SCAN+rVV10 single point, 3 runs (cell with vacuum): from 26 s (40 atoms, 10 k-points) to 55 s (60 atoms, 10 k-points) on 16 vCPUs (AMD EPYC), summing to 1.8 min.", "r²SCAN+rVV10 single point (20 atoms, 30 k-points): 15 s on 4 vCPUs (AMD EPYC).", "r²SCAN+rVV10 single point with band energies (60 atoms, 10 k-points, bands at 26 k-points, cell with vacuum): 1.9 min on 16 vCPUs (AMD EPYC).", "r²SCAN+rVV10 single point with band energies, 2 runs (20 atoms, bands at 1 k-point): 15 s (20 k-points) and 16 s (24 k-points) on 4 vCPUs (AMD EPYC).", "HSE06 single point with band energies (20 atoms, 24 k-points, bands at 1 k-point): 4.2 min on 16 vCPUs (Intel Xeon).", "HSE06 single point (40 atoms, 6 k-points, cell with vacuum): 6.2 min on 16 vCPUs (AMD EPYC).", "Together these used 8.0 vCPU-hours."]}}